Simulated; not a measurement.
{"material": "amorphous Ni₇₆Si₁₃Cu₁₁", "nominal_atomic_percent": {"Cu": 11.0, "Ni": 76.0, "Si": 13.0}, "how_its_cells_were_made": "The learned potential PET-MAD-S 1.6 cooled 6 melts of about 100 atoms (starting temperature 1700 to 1800 K) at 19 to 60 K/ps, with its pressure corrected to DFT's, to 45% of their starting temperature, and then to 300 K in a few ps. VASP, in r²SCAN at one k-point, with collinear spin from a ferromagnetic start, then relaxed each glass's atoms and volume at 0 K. So fast a quench leaves more disorder than a real glass has, and the composition may really crystallise or unmix.", "cell": "Number 4 of 4. One cell's values scatter about the glass's.", "atoms_in_the_cell": {"Cu": 12, "Ni": 77, "Si": 13}, "structure": {"method": "A learned potential's quench, relaxed in r²SCAN by VASP.", "cubic_cell_side_angstrom": 10.353, "positions_angstrom": {"Cu": [[3.5, 5.98, 8.52], [5.2, 1.53, 3.41], [5.42, 3.82, 2.14], [8.07, 1.15, 4.5], [2.97, 7.32, 6.61], [0.26, 8.09, 2.91], [9.99, 4.46, 0.15], [8.19, 2.75, 8.18], [0.31, 9.59, 4.68], [0.97, 0.36, 2.53], [8.78, 0.24, 8.76], [8.53, 2.28, 0.11]], "Ni": [[9.54, 6.51, 9.02], [6.49, 5.47, 0.58], [10.07, 4.36, 8.06], [4.71, 8.07, 8.12], [2.55, 8.69, 2.83], [8.64, 3.09, 5.83], [2.0, 4.24, 7.56], [2.65, 1.31, 3.98], [8.22, 4.06, 1.75], [2.03, 3.46, 9.92], [5.63, 5.02, 8.65], [8.62, 6.34, 0.94], [8.3, 5.26, 4.57], [0.19, 1.71, 4.57], [1.49, 3.65, 3.6], [1.77, 9.21, 0.63], [3.43, 0.46, 1.88], [7.04, 6.81, 8.15], [5.97, 9.13, 9.69], [3.7, 10.07, 9.75], [2.82, 1.79, 8.11], [7.18, 7.1, 5.75], [4.95, 6.42, 2.15], [9.03, 9.87, 2.89], [5.53, 5.29, 4.47], [0.17, 2.27, 9.31], [0.94, 8.78, 6.89], [0.78, 6.4, 7.15], [7.94, 4.83, 9.24], [4.23, 2.15, 0.22], [8.11, 9.16, 5.1], [6.3, 3.31, 10.09], [10.1, 0.34, 0.49], [2.94, 6.96, 0.72], [3.11, 9.75, 7.44], [0.05, 8.66, 9.37], [1.46, 7.31, 4.83], [8.97, 1.74, 2.4], [0.99, 0.23, 8.48], [7.09, 3.31, 3.77], [10.12, 5.6, 2.91], [4.56, 8.7, 1.49], [6.56, 1.08, 9.35], [8.08, 8.33, 9.55], [9.59, 0.23, 6.53], [0.26, 2.33, 7.01], [6.76, 1.94, 1.65], [5.55, 2.5, 7.8], [4.3, 4.23, 6.59], [6.04, 0.06, 5.2], [0.57, 7.01, 0.82], [1.94, 1.19, 0.19], [3.81, 7.07, 4.24], [4.1, 3.27, 4.43], [4.02, 4.78, 0.41], [4.96, 8.51, 5.84], [9.63, 7.21, 5.24], [3.46, 4.88, 2.96], [9.05, 8.17, 7.32], [8.35, 7.51, 3.26], [2.28, 8.06, 8.96], [6.63, 9.98, 2.84], [1.39, 5.73, 9.41], [2.19, 2.86, 5.76], [2.59, 5.21, 5.24], [6.85, 4.6, 6.62], [5.07, 7.02, 10.13], [1.65, 4.85, 1.37], [0.53, 2.64, 1.49], [4.09, 1.27, 5.98], [7.77, 10.25, 0.74], [7.33, 1.07, 6.85], [6.84, 7.91, 1.33], [6.9, 9.12, 7.32], [0.24, 4.62, 5.53], [6.05, 7.84, 3.76], [2.73, 9.37, 5.13]], "Si": [[8.81, 5.76, 6.85], [1.96, 6.48, 2.83], [7.03, 5.77, 2.76], [4.46, 9.58, 3.71], [9.5, 3.52, 3.67], [3.92, 3.63, 8.8], [5.18, 0.17, 7.76], [1.64, 0.68, 6.21], [2.86, 2.79, 1.94], [6.06, 2.61, 5.6], [9.23, 8.54, 1.11], [5.47, 0.31, 0.9], [5.2, 6.32, 6.6]]}}, "density": {"method": "The volume that VASP's r²SCAN gave after the learned potential's quench.", "known_error": "Against 31 measured amorphous metals it was 3% high on average, and its root-mean-square error in a change was 9%.", "g_per_cm3": 8.45}}